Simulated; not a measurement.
{"formula": "C11H14ClN3O3S", "space_group": "P-1", "property": "Bader charges", "method": {"name": "r²SCAN+rVV10, with Bader's analysis of the density", "program": "our DFT code", "known_error": "In our tests on over 100 crystals, our DFT code's and VASP's mean charges of an element differed by 0.01 e in the median, and by about 0.3 e at most, in perchlorates, where our DFT code's match a calculation with all the electrons."}, "notes": ["Sites are numbered by element in the order of the structure's list, and are given only where an element's atoms differ by 0.05 e or more.", "A Bader charge is not an oxidation state: in a salt it's usually smaller, and in an alloy it also counts how the atoms share the space.", "Our own script averages the atoms' charges, and gives any maximum of the density on a bond between two like atoms of a non-metal or metalloid to those atoms."], "caution": "The crystal's structure or ground state is in some doubt; see the notes after the results.", "values": {"mean_charges_e": {"C": 0.25, "H": 0.32, "O": -1.24, "N": -1.02, "S": 0.28, "Cl": -0.78}, "charges_of_unlike_sites_e": {"C1": 0.53, "C2": 0.51, "C3": 0.02, "C4": 1.54, "C5": 0.03, "C6": -0.03, "C7": 0.7, "C8": -0.21, "C9": 0.0, "C10": -0.29, "C11": 0.0, "H1": 0.18, "H2": 0.57, "H3": 0.15, "H4": 0.63, "H5": 0.47, "H6": 0.11, "H7": 0.13, "H8": 0.64, "H9": 0.1, "H10": 0.09, "H11": 0.13, "H12": 0.09, "H13": 0.6, "H14": 0.6, "N1": -1.39, "N2": -0.88, "N3": -0.78}, "mean_basin_volumes_Å3": {"C": 9.8, "H": 4.1, "O": 18.0, "N": 12.9, "S": 22.6, "Cl": 34.6}}, "structure": {"cell": {"a": 7.601, "b": 8.588, "c": 10.931, "alpha": 67.55, "beta": 77.97, "gamma": 74.47}, "sites": [["C", "2i", 0.0467, 0.1178, 0.2879], ["C", "2i", 0.0758, 0.1598, 0.0605], ["C", "2i", 0.1233, 0.2588, 0.2614], ["C", "2i", 0.1427, 0.2968, 0.3791], ["C", "2i", 0.1563, 0.2985, 0.0285], ["C", "2i", 0.1804, 0.3495, 0.1289], ["C", "2i", 0.2609, 0.6271, 0.4316], ["C", "2i", 0.3125, 0.6686, 0.5319], ["C", "2i", 0.3563, 0.8212, 0.5167], ["C", "2i", 0.3902, 0.6713, 0.7396], ["C", "2i", 0.3978, 0.8237, 0.6358], ["H", "2i", -0.0002, 0.0399, 0.3875], ["H", "2i", 0.0428, 0.0319, 0.7868], ["H", "2i", 0.0497, 0.1173, 0.9863], ["H", "2i", 0.1528, 0.2313, 0.6483], ["H", "2i", 0.1953, 0.5407, 0.2616], ["H", "2i", 0.1991, 0.3653, 0.925], ["H", "2i", 0.2441, 0.4591, 0.1026], ["H", "2i", 0.27, 0.1462, 0.7682], ["H", "2i", 0.2624, 0.7227, 0.3308], ["H", "2i", 0.3563, 0.9261, 0.4222], ["H", "2i", 0.4141, 0.6385, 0.8415], ["H", "2i", 0.4295, 0.9331, 0.6462], ["H", "2i", 0.4551, 0.9491, 0.8985], ["H", "2i", 0.4655, 0.8857, 0.1426], ["O", "2i", 0.1265, 0.1893, 0.4921], ["O", "2i", 0.1423, 0.1856, 0.7457], ["O", "2i", 0.4845, 0.0485, 0.8218], ["N", "2i", 0.0243, 0.0735, 0.1885], ["N", "2i", 0.1797, 0.4517, 0.3554], ["N", "2i", 0.2179, 0.481, 0.4597], ["S", "2i", 0.3306, 0.5254, 0.6928], ["Cl", "2i", 0.3389, 0.7458, 0.064]], "relaxed_in": "r²SCAN+rVV10", "starting_structure": "a measured one from the Crystallography Open Database"}, "ground_state": {"method": "r²SCAN+rVV10", "program": "our DFT code", "energy_above_hull_meV_per_atom": 223, "magnetic_order": "none"}, "notes_on_the_results": {"notes": ["The remaining notes are on the crystal's structure and ground state.", "Its volume ends 7% smaller than in the measured structure from which it began. The calculation leaves out thermal and zero-point expansion.", "In our tests on crystals of molecules, so narrow a gap in r²SCAN+rVV10 was typically 25 to 40% narrower than HSE06's, which may itself be too narrow."]}, "run_times": {"this_property": ["Our DFT code, r²SCAN+rVV10 single point with Bader charges (66 atoms, 75 k-points): 34 s on 16 vCPUs (AMD EPYC)."]}}